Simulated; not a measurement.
{"series": "Capture at the levels of Zn_Zr in monoclinic ZrO₂", "what_changes": "the charge", "about": "These values are gathered from the members' own records, and the series may have further members that aren't given here. A pair of members is compared in the methods that have both. The methods disagree on it if two put it in opposite orders, each by more than any stated margin, and it's otherwise too close to tell if one is within that margin. Signs are counted likewise. A percentage is null where the mean size is within the margin. Agreement between methods doesn't show that they're right.", "quantities": [{"quantity": "the level above the valence band, in eV", "methods_and_checks": ["DFT, in supercells of 120 to 224 sites, with the screened hybrid HSE06, r²SCAN with 1/ε∞ of exact exchange (DD-r²SCAN), the middle-range hybrid HISS and plain r²SCAN. Each has its own band edges and its own curves, along the line between the two charges' minima. A small v is a vacancy. HSE06's levels passed their lab check, missing 55 measured ones, mostly in Si, Ge and GaN, by 0.13 eV on average (10% of the gap), while HISS's and r²SCAN's failed it. HSE06's differences within a host missed by 0.14 eV, nearly their own mean size, its only three in oxides were about 0.4 eV too shallow, and no gate oxide or silicon nitride was checked."], "members": [{"member": "(+2/+1)", "note": "+1 is never the stable charge. Its own record has further notes. The search for starts, in HSE06 or r²SCAN, met a state well under its own lowest Zn_Zr(+2), at this charge or another, in which the host had rearranged further or another defect had formed. That state wasn't taken as a start. The search for starts, in HSE06 or r²SCAN, met a state well under its own lowest Zn_Zr(+1), at this charge or another, in which the host had rearranged further or another defect had formed. That state wasn't taken as a start.", "HSE06": 0.66, "HISS": 1.2, "r²SCAN": 0.03}, {"member": "(0/-1)", "note": "-1 is never the stable charge. Its own record has further notes.", "HSE06": 1.81, "DD-r²SCAN": 1.93, "HISS": 2.28, "r²SCAN": 0.79}, {"member": "(-1/-2)", "note": "-1 is never the stable charge.", "HSE06": 1.05, "DD-r²SCAN": 1.46, "HISS": 1.6}]}, {"quantity": "the mean of the two charges' relaxation energies, in eV", "methods_and_checks": ["DFT, in supercells of 120 to 224 sites, with the screened hybrid HSE06, r²SCAN with 1/ε∞ of exact exchange (DD-r²SCAN), the middle-range hybrid HISS and plain r²SCAN. Each has its own band edges and its own curves, along the line between the two charges' minima. A small v is a vacancy. These missed their lab check: 20 in HSE06, mostly in GaN, were too large by 0.17 eV on average (53% of their mean), as an offset and not a factor, though changes within a host were good to 28%."], "members": [{"member": "(+2/+1)", "note": "+1 is never the stable charge. Its own record has further notes. HSE06's, DD-r²SCAN's and r²SCAN's rest on an extended curve.", "HSE06": 1.27, "DD-r²SCAN": 1.39, "HISS": 1.55, "r²SCAN": 0.85}, {"member": "(0/-1)", "note": "-1 is never the stable charge. Its own record has further notes. HSE06's, HISS's and r²SCAN's rest on an extended curve. In HSE06, DD-r²SCAN and HISS the relaxation energy of Zn_Zr(0) is from a calculated point that the curves leave out, where the carrier has partly spread.", "HSE06": 3.39, "DD-r²SCAN": 3.41, "HISS": 4.09}, {"member": "(-1/-2)", "note": "-1 is never the stable charge. HSE06's and r²SCAN's rest on an extended curve.", "HSE06": 1.28, "DD-r²SCAN": 1.32, "HISS": 1.48}]}, {"quantity": "the classical barrier to capturing an electron, in eV, where the level is in the gap and the curves give one under 2.5", "methods_and_checks": ["DFT, in supercells of 120 to 224 sites, with the screened hybrid HSE06, r²SCAN with 1/ε∞ of exact exchange (DD-r²SCAN), the middle-range hybrid HISS and plain r²SCAN. Each has its own band edges and its own curves, along the line between the two charges' minima. A small v is a vacancy. These missed their lab check: half of 16 in HSE06 were 0.12 to 2.3 eV where the measured activation energy is under 0.09, so a high one doesn't show that the real capture is slow."], "members": [{"member": "(+2/+1)", "note": "+1 is never the stable charge. Its own record has further notes. HSE06's is over 2.5."}, {"member": "(0/-1)", "note": "-1 is never the stable charge. Its own record has further notes. HSE06's, DD-r²SCAN's, HISS's and r²SCAN's rest on an extended curve.", "HSE06": 0.03, "DD-r²SCAN": 0.0, "HISS": 0.05, "r²SCAN": 0.02}, {"member": "(-1/-2)", "note": "-1 is never the stable charge."}]}, {"quantity": "the classical barrier to capturing a hole, in eV, where the level is in the gap and the curves give one under 2.5", "methods_and_checks": ["DFT, in supercells of 120 to 224 sites, with the screened hybrid HSE06, r²SCAN with 1/ε∞ of exact exchange (DD-r²SCAN), the middle-range hybrid HISS and plain r²SCAN. Each has its own band edges and its own curves, along the line between the two charges' minima. A small v is a vacancy. These missed their lab check: half of 16 in HSE06 were 0.12 to 2.3 eV where the measured activation energy is under 0.09, so a high one doesn't show that the real capture is slow."], "members": [{"member": "(+2/+1)", "note": "+1 is never the stable charge. Its own record has further notes. HSE06's, DD-r²SCAN's and r²SCAN's rest on an extended curve.", "HSE06": 0.07, "DD-r²SCAN": 0.01, "HISS": 0.02}, {"member": "(0/-1)", "note": "-1 is never the stable charge. Its own record has further notes. DD-r²SCAN's and r²SCAN's rest on an extended curve."}, {"member": "(-1/-2)", "note": "-1 is never the stable charge. HSE06's, DD-r²SCAN's, HISS's and r²SCAN's rest on an extended curve.", "HSE06": 0.0, "DD-r²SCAN": 0.02, "HISS": 0.02, "r²SCAN": 0.03}]}]}